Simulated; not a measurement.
{"material": "amorphous SiO₂/largely crystalline HfO₂ with an oxide layer of 50% Ga and 50% Zr", "family": "dipole layers between amorphous silica and largely crystalline hafnia", "design": {"dopant": "Zr", "codopant": "Ga", "share": 50}, "added_cations_1e14_per_cm2": {"Ga": 3.63, "Zr": 3.63}, "method": "Learned potentials made this structure. NEP89 quenched the two films, and PET-MAD relaxed them, and then, with every mass set to 25 u, melted the middle of the stack at 5000 K, held it at 3200 K for 4.5 ps, cooled it to 1400 K in 9 ps and then to 100 K, and relaxed it. r²SCAN at 500 eV (PAW, Γ point, dipole correction) then relaxed it for up to 12 steps, towards 0.12 eV/Å. Atoms tagged 0 stayed where the potentials put them, and those tagged 2 moved as one body. The undoped stacks' and crystalline oxides' values were calculated beforehand in the DFT code, with the same PAW files. A threshold shift is the vacuum step of a blank, which is the same stack with a layer of HfO₂, less this stack's.", "check_against_measurements": "This method missed its check: for six elements, differences between mean shifts were 0.32 V off, where 0.25 was allowed and predicting no change gives 0.44. That supports a large change's direction, and not its size. The other quantities are unchecked. No measured shift was compared for Ga. No measured shift was compared for Zr.", "limits": "There is no silicon channel, gate metal or fixed charge, and the layer was put at the interface by hand. The potentials have no explicit long-range electrostatics. PET-MAD's energies favour large dipoles more than r²SCAN's do, so it probably exaggerates differences between layers. The slab's free faces can set its gap. The melt's height is fixed by an assumed volume for each oxide, which the added thickness mostly repeats.", "note": "This is one small glass. Its step scatters from glass to glass by 0.6 to 1.2 V, depending on the layer, so only the mean of many is a prediction. A state's shares are as the DFT code divides it among the atoms, and another division would give other shares.", "zero_of_the_shifts": "The blank only adds HfO₂ to HfO₂, which should shift nothing, yet its vacuum step lies 0.26 ± 0.05 V from that of the stack with no layer, for an unknown cause. So the zero of these shifts is unsure by about that much, and those from the blank were mostly more negative than the measured ones.", "threshold_shift_of_all_cells_V": {"mean": 0.006, "standard_error": 0.062, "cells": 125, "mean_from_the_stack_with_no_layer": 0.278}, "r2SCAN": {"vacuum_step_hafnia_less_silica_eV": -1.085, "slab_gap_eV": 3.923, "highest_filled_state_shares": {"O": 0.95, "Si": 0.0, "Hf": 0.04, "Zr": 0.01, "Ga": 0.0}, "lowest_empty_state_shares": {"O": 0.46, "Si": 0.02, "Hf": 0.29, "Zr": 0.14, "Ga": 0.09}, "threshold_shift_V": -0.542, "largest_force_left_eV_per_angstrom": 0.107, "dopants": {"Ga": {"effective_coordination_number": 4.16, "oxygen_bond_angstrom": 1.893, "share_of_its_oxygens_on_Si": 0.43, "share_of_its_oxygens_on_Hf": 0.5}, "Zr": {"effective_coordination_number": 4.98, "oxygen_bond_angstrom": 2.062, "share_of_its_oxygens_on_Si": 0.11, "share_of_its_oxygens_on_Hf": 0.84}}, "Si_O_Si_bridges": 44, "oxygens_on_one_Si": 8, "O_O_bonds": 0}, "structure_from_the_learned_potentials": {"cell_angstrom": [10.5, 10.5, 29.0], "elements": "O O O Si O Si Si Si O O O O O O Si O Si Si O O O O O O Si O Si O O Si Si Si O Si O O O Si Si O O O O O O O O Si O O O Si O Si O O O O O O Si O Si O Si O Si O Si O Si O O O O O O O Hf O O O O O O Hf Hf Hf O Hf O Hf O O Hf O O O O O O O O O O Hf O O Hf O O O O Hf O Hf Hf O O O O Hf O Hf O O Hf O O O Hf Hf O O Hf Hf Hf Hf O Hf Hf O O Hf O O O Zr O O Ga O O O O Ga Zr Ga Zr O Zr O O O Ga O", "tags": "1010001111111110011110001100010101011111001110111010111000000010011100001121121121221222111112221212112112221122111122222121122111112122222122211111111111111111111111", "positions_angstrom": [[6.067, 8.055, 11.457], [4.009, 0.845, 5.797], [10.436, 0.752, 11.02], [4.506, 9.771, 5.912], [3.148, 3.468, 6.264], [2.521, 4.906, 6.861], [3.569, 5.079, 9.826], [9.309, 2.946, 9.272], [6.122, 9.57, 18.1], [10.198, 5.914, 10.879], [9.482, 10.213, 13.045], [0.328, 5.818, 14.47], [2.385, 5.728, 10.69], [8.684, 4.67, 12.744], [5.184, 1.544, 12.356], [4.399, 2.02, 8.157], [7.486, 9.611, 6.104], [3.884, 2.042, 9.725], [3.754, 1.83, 13.085], [2.522, 1.18, 10.1], [7.736, 10.351, 11.245], [7.993, 0.663, 5.962], [10.472, 0.589, 6.347], [8.596, 8.468, 5.689], [6.256, 9.673, 11.282], [7.561, 6.18, 10.779], [9.773, 7.464, 6.245], [3.448, 8.718, 5.201], [9.188, 4.302, 8.375], [2.182, 2.189, 13.316], [3.411, 1.947, 6.86], [8.843, 6.01, 11.79], [0.634, 7.739, 5.356], [1.109, 1.822, 10.636], [2.069, 1.305, 7.518], [1.211, 0.921, 13.754], [0.485, 8.472, 14.664], [9.327, 10.137, 11.422], [1.145, 6.682, 10.956], [8.406, 2.899, 10.58], [2.666, 6.396, 6.153], [0.243, 10.16, 8.742], [9.55, 8.803, 10.484], [3.477, 3.53, 10.146], [1.488, 2.702, 11.947], [9.349, 5.873, 6.172], [5.696, 9.897, 9.777], [0.159, 7.275, 13.655], [1.275, 7.812, 9.794], [8.902, 1.745, 8.24], [5.08, 1.722, 10.743], [9.834, 4.478, 6.886], [4.971, 5.652, 10.449], [10.085, 0.884, 14.013], [0.412, 2.808, 9.573], [1.863, 9.152, 7.041], [10.144, 7.732, 7.822], [6.03, 9.548, 5.331], [9.42, 3.087, 6.081], [0.948, 4.583, 7.035], [9.185, 1.55, 6.64], [3.348, 5.159, 8.218], [6.088, 6.817, 10.369], [7.209, 9.273, 7.666], [2.166, 7.961, 5.927], [6.422, 2.421, 12.896], [0.018, 8.604, 9.163], [1.249, 7.317, 12.443], [1.078, 0.036, 7.402], [4.611, 9.432, 7.51], [5.838, 8.989, 8.464], [5.655, 7.423, 8.853], [8.382, 7.787, 19.677], [5.669, 7.6, 16.449], [1.686, 4.229, 23.747], [5.861, 2.567, 18.25], [8.732, 2.41, 18.216], [4.124, 0.72, 23.797], [2.027, 9.181, 15.806], [8.35, 0.768, 20.101], [1.721, 2.483, 21.79], [8.976, 9.844, 18.065], [1.684, 0.729, 23.743], [6.937, 7.724, 23.747], [0.599, 0.622, 20.051], [5.562, 4.224, 22.273], [0.314, 4.226, 22.271], [8.23, 5.972, 23.371], [0.578, 4.265, 20.074], [7.219, 2.502, 19.704], [7.266, 9.707, 15.074], [2.093, 6.011, 19.718], [2.536, 7.253, 16.124], [4.127, 4.222, 23.797], [5.562, 0.722, 22.274], [9.375, 0.725, 23.799], [5.0, 0.816, 16.392], [1.723, 9.474, 21.789], [8.383, 4.221, 19.93], [9.378, 4.224, 23.797], [0.982, 8.957, 17.828], [0.587, 7.667, 20.089], [9.694, 2.477, 21.981], [6.187, 5.661, 18.015], [7.991, 4.981, 15.365], [8.228, 9.472, 23.373], [9.698, 9.477, 21.983], [4.445, 2.472, 21.984], [7.327, 9.573, 19.689], [3.099, 4.143, 19.879], [6.972, 5.975, 21.788], [9.696, 5.975, 21.978], [3.147, 7.797, 19.948], [4.506, 4.155, 18.392], [5.879, 7.667, 20.042], [1.683, 5.573, 16.125], [8.227, 2.474, 23.374], [4.447, 9.471, 21.981], [6.973, 9.469, 21.79], [6.937, 4.226, 23.744], [1.686, 7.723, 23.741], [4.7, 0.735, 18.336], [1.723, 5.971, 21.785], [9.928, 7.73, 18.331], [8.896, 7.836, 16.481], [4.447, 5.972, 21.981], [0.311, 0.728, 22.274], [5.854, 0.717, 20.119], [3.36, 2.369, 18.1], [5.811, 4.302, 20.153], [2.037, 9.402, 19.547], [2.063, 2.342, 19.749], [9.378, 7.722, 23.794], [2.023, 3.238, 14.521], [0.314, 7.723, 22.269], [5.565, 7.722, 22.274], [2.978, 5.971, 23.369], [2.977, 2.474, 23.372], [4.127, 7.721, 23.798], [7.288, 5.91, 19.722], [2.978, 9.471, 23.371], [6.97, 2.473, 21.791], [6.934, 0.723, 23.744], [4.719, 7.739, 18.366], [5.467, 10.422, 12.484], [2.088, 0.61, 16.396], [9.17, 7.169, 12.931], [7.409, 6.421, 16.476], [8.752, 5.878, 18.069], [9.383, 2.408, 13.722], [8.06, 2.941, 12.347], [3.67, 6.038, 18.385], [3.584, 9.374, 17.929], [0.096, 3.961, 16.261], [3.14, 0.612, 19.834], [9.536, 4.301, 14.624], [1.928, 2.482, 16.457], [9.73, 0.919, 18.8], [9.879, 4.104, 18.409], [3.087, 4.292, 16.659], [5.413, 9.578, 15.668], [9.859, 0.495, 15.564], [3.669, 9.312, 14.777], [0.842, 5.973, 17.989], [8.71, 9.692, 16.125], [0.75, 2.399, 18.203]]}, "structure_after_r2SCAN": {"cell_angstrom": [10.5, 10.5, 29.0], "elements": "O O O Si O Si Si Si O O O O O O Si O Si Si O O O O O O Si O Si O O Si Si Si O Si O O O Si Si O O O O O O O O Si O O O Si O Si O O O O O O Si O Si O Si O Si O Si O Si O O O O O O O Hf O O O O O O Hf Hf Hf O Hf O Hf O O Hf O O O O O O O O O O Hf O O Hf O O O O Hf O Hf Hf O O O O Hf O Hf O O Hf O O O Hf Hf O O Hf Hf Hf Hf O Hf Hf O O Hf O O O Zr O O Ga O O O O Ga Zr Ga Zr O Zr O O O Ga O", "tags": "1010001111111110011110001100010101011111001110111010111000000010011100001121121121221222111112221212112112221122111122222121122111112122222122211111111111111111111111", "positions_angstrom": [[6.064, 8.024, 11.458], [4.009, 0.845, 5.797], [10.344, 0.731, 10.975], [4.506, 9.771, 5.912], [3.148, 3.468, 6.264], [2.521, 4.906, 6.861], [3.469, 5.074, 9.834], [9.256, 2.946, 9.261], [5.9, 8.811, 17.899], [10.044, 5.838, 10.822], [9.674, 9.982, 12.972], [0.048, 5.456, 14.435], [2.211, 5.649, 10.634], [8.564, 4.452, 12.629], [5.03, 1.45, 12.361], [4.399, 2.02, 8.157], [7.486, 9.611, 6.104], [3.826, 2.034, 9.711], [3.586, 1.73, 13.067], [2.452, 1.175, 10.072], [7.686, 10.38, 11.438], [7.993, 0.663, 5.962], [10.472, 0.589, 6.347], [8.596, 8.468, 5.689], [6.226, 9.639, 11.318], [7.42, 6.048, 10.746], [9.773, 7.464, 6.245], [3.448, 8.718, 5.201], [9.188, 4.302, 8.375], [2.071, 2.262, 13.285], [3.411, 1.947, 6.86], [8.693, 5.828, 11.745], [0.634, 7.739, 5.356], [1.025, 1.783, 10.591], [2.069, 1.305, 7.518], [1.078, 1.116, 14.026], [0.19, 8.118, 14.797], [9.279, 10.086, 11.4], [0.984, 6.594, 10.991], [8.274, 2.832, 10.499], [2.666, 6.396, 6.153], [0.243, 10.16, 8.742], [9.36, 8.818, 10.373], [3.442, 3.52, 10.154], [1.342, 2.649, 11.922], [9.349, 5.873, 6.172], [5.763, 9.89, 9.786], [-0.077, 6.948, 13.709], [1.14, 7.828, 9.936], [8.902, 1.745, 8.24], [4.975, 1.65, 10.749], [9.834, 4.478, 6.886], [4.809, 5.727, 10.483], [9.951, 0.695, 14.025], [0.356, 2.815, 9.567], [1.863, 9.152, 7.041], [10.144, 7.732, 7.822], [6.03, 9.548, 5.331], [9.42, 3.087, 6.081], [0.948, 4.583, 7.035], [9.185, 1.55, 6.64], [3.348, 5.159, 8.218], [6.009, 6.797, 10.367], [7.209, 9.273, 7.666], [2.166, 7.961, 5.927], [6.246, 2.348, 12.895], [-0.044, 8.61, 9.165], [1.062, 7.074, 12.539], [1.078, 0.036, 7.402], [4.611, 9.432, 7.51], [5.838, 8.989, 8.464], [5.655, 7.423, 8.853], [8.167, 7.061, 19.467], [5.476, 6.909, 16.232], [1.46, 3.475, 23.552], [5.672, 1.83, 18.085], [8.564, 1.681, 18.053], [3.898, -0.034, 23.602], [2.039, 8.5, 15.82], [8.13, 0.002, 19.897], [1.495, 1.728, 21.596], [8.818, 9.099, 17.806], [1.458, -0.025, 23.549], [6.711, 6.969, 23.553], [0.37, -0.081, 19.83], [5.336, 3.469, 22.079], [0.088, 3.471, 22.077], [8.004, 5.218, 23.177], [0.366, 3.518, 19.883], [7.031, 1.767, 19.52], [7.263, 8.991, 14.87], [1.881, 5.266, 19.525], [2.44, 6.524, 15.944], [3.901, 3.468, 23.603], [5.336, -0.033, 22.08], [9.149, -0.029, 23.605], [4.904, 0.118, 16.219], [1.497, 8.719, 21.595], [8.179, 3.49, 19.73], [9.152, 3.47, 23.602], [0.797, 8.225, 17.684], [0.366, 6.925, 19.917], [9.468, 1.722, 21.787], [5.962, 4.982, 17.844], [7.688, 4.321, 15.166], [8.002, 8.718, 23.178], [9.472, 8.723, 21.789], [4.219, 1.718, 21.789], [7.097, 8.818, 19.495], [2.89, 3.391, 19.728], [6.746, 5.22, 21.594], [9.47, 5.22, 21.783], [2.941, 7.068, 19.744], [4.293, 3.403, 18.246], [5.661, 6.935, 19.851], [1.552, 4.865, 15.897], [8.001, 1.72, 23.18], [4.221, 8.717, 21.787], [6.747, 8.714, 21.596], [6.711, 3.472, 23.55], [1.46, 6.968, 23.546], [4.496, 0.007, 18.143], [1.497, 5.216, 21.59], [9.728, 6.99, 18.131], [8.731, 7.09, 16.283], [4.221, 5.217, 21.786], [0.085, -0.027, 22.079], [5.632, -0.043, 19.922], [3.173, 1.604, 17.941], [5.618, 3.56, 19.974], [1.817, 8.658, 19.402], [1.856, 1.6, 19.544], [9.152, 6.968, 23.599], [2.004, 3.386, 14.401], [0.088, 6.969, 22.074], [5.339, 6.967, 22.08], [2.752, 5.217, 23.175], [2.751, 1.719, 23.178], [3.901, 6.967, 23.603], [7.078, 5.179, 19.533], [2.752, 8.716, 23.177], [6.744, 1.718, 21.597], [6.708, -0.032, 23.55], [4.511, 6.98, 18.158], [5.33, 10.337, 12.474], [1.968, -0.062, 16.283], [8.973, 6.952, 12.922], [7.185, 5.762, 16.298], [8.536, 5.154, 17.882], [9.168, 2.115, 13.588], [7.87, 2.756, 12.247], [3.476, 5.293, 18.244], [3.363, 8.624, 17.691], [-0.121, 3.333, 16.041], [2.921, -0.151, 19.653], [9.334, 3.908, 14.51], [1.697, 1.804, 16.242], [9.493, 0.154, 18.583], [9.677, 3.401, 18.218], [2.849, 3.532, 16.658], [5.397, 8.909, 15.49], [9.622, 0.153, 15.493], [3.6, 8.652, 14.666], [0.648, 5.259, 17.808], [8.809, 8.977, 15.807], [0.589, 1.752, 17.958]]}, "run_times": ["melt and quench of 2 cells with the learned potential PET-MAD, 64 runs (166 atoms): 2,154 to 4,766 s each on 4 vCPUs (AMD EPYC, Intel Xeon).", "r²SCAN relaxation, 128 runs (166 atoms): 99 to 749 s each on 16 vCPUs (AMD EPYC, Intel Xeon).", "HSE06 single point, 4 runs (166 atoms): 464 to 892 s each on 16 vCPUs (AMD EPYC, Intel Xeon)."]}